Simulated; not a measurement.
{"formula": "C18H16N2S3", "space_group": "C2/c", "property": "relaxed structure and formation energy", "method": {"name": "r²SCAN+rVV10", "program": "dft", "known_error": "On molecular and organic crystals with hydrogen in our tests, none with a Hubbard U, it put 14 formation energies 0.1 eV per atom below their measured enthalpies, and made volumes 5% too small, on average. Its competing phases and elements may have used any of our builds. Put on one zero, their energies agreed within 0.13 meV per atom in nine of ten, but about one magnetic run in fifty ended in another state."}, "notes": ["The hull is built from a list of measured and predicted phases of these elements, in the same method. Most of those were relaxed by a learned potential and then loosely by DFT, which in a few left the potential's cell as it was.", "The formation energy leaves out zero-point energy, which matters with so much hydrogen.", "The cohesive energy is relative to free atoms, and not to free molecules.", "An organic compound can lie far above the hull and still keep, since its bonds change only over high barriers.", "The groups are judged by their atoms' distances, and leave out bonds to metals.", "A label such as C1 counts that element's sites, in the structure's order.", "The formation energy is relative to graphite, H₂ molecules, N₂ molecules and orthorhombic S₈.", "Our list of phases has no other structure of this formula, so none was compared.", "In a crystal of molecules, the gap in r²SCAN+rVV10 was typically 35 to 45% narrower than by G₀W₀ in our tests."], "structure": {"cell": {"a": 30.809, "b": 4.893, "c": 11.081, "beta": 110.59}, "sites": [["C", "8f", 0.0475, 0.015, 0.319], ["C", "8f", 0.0472, 0.1132, 0.9436], ["C", "8f", 0.0861, 0.3097, 0.9993], ["C", "8f", 0.1398, 0.3533, 0.6356], ["C", "8f", 0.1464, 0.4265, 0.5199], ["C", "8f", 0.1672, 0.1573, 0.7188], ["C", "8f", 0.1811, 0.298, 0.4871], ["C", "8f", 0.2012, 0.0301, 0.6835], ["C", "8f", 0.208, 0.099, 0.5686], ["H", "8f", 0.0147, 0.2229, 0.928], ["H", "8f", 0.0465, 0.1421, 0.7481], ["H", "8f", 0.0492, 0.0468, 0.5144], ["H", "8f", 0.0791, 0.1325, 0.3362], ["H", "8f", 0.1615, 0.1053, 0.807], ["H", "8f", 0.1859, 0.3527, 0.3977], ["H", "8f", 0.223, 0.1253, 0.2455], ["H", "8f", 0.2345, -0.0063, 0.543], ["N", "8f", 0.1157, 0.3808, 0.946], ["S", "4e", 0, 0.252, 0.25], ["S", "8f", 0.0933, 0.4654, 0.1477]], "relaxed_in": "r²SCAN+rVV10", "before_relaxation": {"source": "a measured one from the Crystallography Open Database", "space_group": "C2/c", "cell": {"a": 31.066, "b": 4.944, "c": 11.212, "beta": 110.47}, "sites": [["C", "8f", 0.0472, 0.0043, 0.318], ["C", "8f", 0.0474, 0.1189, 0.9428], ["C", "8f", 0.0859, 0.3143, 0.9981], ["C", "8f", 0.1393, 0.3553, 0.6349], ["C", "8f", 0.1459, 0.4227, 0.5206], ["C", "8f", 0.1667, 0.1638, 0.7186], ["C", "8f", 0.1803, 0.2954, 0.4889], ["C", "8f", 0.2003, 0.0383, 0.6849], ["C", "8f", 0.2072, 0.1014, 0.5713], ["H", "8f", 0.019, 0.211, 0.928], ["H", "8f", 0.0441, 0.133, 0.751], ["H", "8f", 0.0505, 0.017, 0.506], ["H", "8f", 0.0745, 0.113, 0.331], ["H", "8f", 0.1617, 0.12, 0.793], ["H", "8f", 0.1845, 0.332, 0.411], ["H", "8f", 0.2195, 0.086, 0.237], ["H", "8f", 0.2303, 0.012, 0.548], ["N", "8f", 0.115, 0.3869, 0.945], ["S", "4e", 0, 0.2391, 0.25], ["S", "8f", 0.093, 0.4632, 0.1458]]}}, "values": {"formation_energy_eV_per_atom": -0.012, "energy_above_hull_meV_per_atom": 165, "cohesive_energy_eV_per_atom": 5.01, "band_gap_eV": 3.47, "gap_is_direct": true, "least_direct_gap_eV": 3.47, "density_g_per_cm3": 1.51, "volume_Å3_per_atom": 10.03, "magnetic_order": "none", "covalent_groups_of_non_metals_per_formula_unit": {"C18H16N2S3": 1}, "dimensions_of_bonding": 0, "is_polar": false, "nearest_neighbours_Å": {"C–H": 1.08, "C–N": 1.3, "C–C": 1.39, "C–S": 1.73}, "neighbours": {"C1": "2 H at 1.09 Å (107° apart), 1 C at 1.52 Å and 1 S at 1.81 Å (C–C–S 113°)", "C2": "2 H at 1.09 and 1.10 Å (106° apart) and 2 C at 1.49 and 1.52 Å (C–C–C 112°)", "C3": "1 N at 1.30 Å, 1 C at 1.49 Å (N–C–C 125°) and 1 S at 1.75 Å", "C4": "2 C at 1.39 and 1.41 Å (122° apart) and 1 S at 1.73 Å", "C5": "1 N at 1.38 Å and 2 C at 1.40 and 1.41 Å", "C6, C7, C8 and C9": "1 H at 1.08 Å and 2 C at 1.39 to 1.40 Å (C–C–C 118 to 121°)", "H1, H2, H3, H4, H5, H6, H7 and H8": "1 C at 1.08 to 1.10 Å", "N": "2 C at 1.30 and 1.38 Å (111° apart)", "S1 and S2": "2 C at 1.73 to 1.81 Å (89 to 100° apart)"}, "lowest_mixture_of_other_formulas": [{"formula": "C", "share_of_atoms": 0.41}, {"formula": "CH4", "space_group": "I-43m", "share_of_atoms": 0.256, "formation_energy_eV_per_atom": -0.258, "structure_is_from": "the Materials Project"}, {"formula": "(NH4)2S5", "space_group": "P2_1/c", "share_of_atoms": 0.192, "formation_energy_eV_per_atom": -0.3, "structure_is_from": "the Materials Project"}, {"formula": "(NH4)2S", "space_group": "Fm-3m", "share_of_atoms": 0.141, "formation_energy_eV_per_atom": -0.377, "structure_is_from": "OQMD"}], "energy_above_that_mixture_meV_per_atom": 165}, "measured": ["Measured at 100 K: a = 31.066 Å, b = 4.944 Å, c = 11.212 Å and β = 110.47° (Grapperhaus et al., Chemical Communications, 2002; COD 7114154). The relaxed volume is 3.1% smaller. In the measured cell, the relaxed fractional coordinates put every atom but H within 0.07 Å of its measured place, and every H within 0.23 Å. A measured place of H is often rough, above all where it was found with X-rays, which hardly see H and put it too near the atom that it is bonded to."], "notes_on_the_results": {"notes": ["DFT reaches this structure both by itself and after a learned potential has taken the relaxation's first steps. No distortion of lower symmetry was looked for, except any that an order of spins or orbitals brings, so the crystal may be unstable against one.", "The strongest bonds, judged by their lengths, form separate C₁₈H₁₆N₂S₃ groups, and the shortest contact between those is H–H at 2.42 Å. Between atoms other than H it is N–S at 3.22 Å.", "No moments survive from a start with parallel spins.", "The band gap is direct, at the zone-boundary point k = (0.5, 0.5, 0). Here k is in the reciprocal axes of the conventional cell."]}, "run_times": {"relaxation_and_ground_state": ["The learned potential PET-MAD, first guess at the structure, which DFT may not use (78 atoms): 33 s on 4 vCPUs (Intel Xeon).", "r²SCAN+rVV10 single point, 2 runs (78 atoms, 15 k-points, spin-polarised): 12 to 13 s each on 16 vCPUs (AMD EPYC).", "r²SCAN+rVV10 relaxation, 3 runs (78 atoms): from 21 s (48 k-points, 2 steps) to 71 s (15 k-points, 14 steps) on 16 vCPUs, summing to 1.9 min.", "r²SCAN+rVV10 single point with band energies, 2 runs (78 atoms, 15 k-points): 17 s (bands at 15 k-points) and 41 s (bands at 42 k-points) on 16 vCPUs (Intel Xeon).", "Together these used 55 vCPU-minutes."]}}